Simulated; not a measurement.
{"property": "core-level binding energies and their shifts (XPS)", "surface": "amorphous SiO₂ with 4.1 Si–CH₃ per nm²", "species": "RuO4 (ruthenium tetroxide), after a reaction on the surface. It has become CH3O4Ru (with CH3 from the slab, bonded to the surface's Si). Within the slab 1 Si–O and 1 Si–C bonds opened and 1 Si–O bond formed.", "structure_from": "r²SCAN+rVV10 in our DFT code relaxed it, after a search with a learned potential. That search was for the whole adsorbate and met this product on the way, so other products may lie lower, and the barrier to it wasn't calculated. In that functional it lies at -3.29 eV from the clean slab and the free adsorbate.", "series": ["Core levels of the products of the adsorption of compounds of Ru on amorphous SiO₂ with 4.1 Si–CH₃ per nm², changing the ligands", "Core levels of the products of the adsorption of RuO4 on the metals, nitrides and oxides that meet in selective deposition, changing the surface", "Core levels of the products of the adsorption of RuO4 on amorphous SiO₂, changing how the surface is ended"], "slab": "The slab was cut from a glass that the learned potential PET-MAD-S 1.6 quenched from the melt, and that r²SCAN+rVV10 relaxed to zero stress. Its lower part is held, and the cut bonds there are capped with H or OH. That potential chose which silanols to condense, and annealed the top, and r²SCAN+rVV10 then chose among several forms. CH₃ took the place of every silanol's OH, and one Si bears two. Here its cell has 58 O, 29 Si, 24 H, 6 C and Ru in all, on 1.45 nm², which makes 0.69 of the added species per nm². This is one patch of 1.5 nm² of one glass, whose sites differ from each other and from other patches'. It has strained small rings, and hollows about 5 Å deep. Its CH₃ are crowded, so taking one off can also release strain.", "definition": "A binding energy is the energy that takes one electron out of that atom's core shell, with the other electrons relaxed and the nuclei held, as in the main line of an X-ray photoelectron spectrum (XPS). It counts from the clean face's vacuum level, with the substrate's own lines held where they are on the clean face, as spectra are aligned in practice. A measured spectrum counts from the sample's Fermi level, and so lies several eV lower, so it's the distances between the lines here, the substrate's included, that compare with one. A shift is this line less the other, so that a positive one is a higher binding energy. Its initial-state part is the change in the depth of the shell's Kohn–Sham level without a hole, and its final-state part is the rest, which is negative where the hole is better screened. Satellites, multiplets and vibrations are left out.", "method": "Plane-wave PAW DFT in VASP 6.6.1, in r²SCAN, HSE06 and PBEsol, all on that one structure, with a cutoff of 450 eV, real-space projectors, Gaussian smearing of 0.05 eV, the Γ point, and the Coulomb kernel cut off across the vacuum. The PAW files are O, Si_GW, H, C and Ru. Each energy is the difference of two self-consistent total energies, with and without the hole (ΔSCF). The hole is spherical and has no spin, and the rest of the core is frozen. The runs have no spin. The electron leaves the slab. Our own classical correction turns the thin slab, with a hole in every cell, into a thick solid with one hole. It treats the hole as a charge in a layered dielectric (after Komsa and Pasquarello, Phys. Rev. Lett. 110, 095505, 2013), whose permittivity is the slab's own answer to a field in r²SCAN. With a hole the bands' fillings are held, with few or no empty bands, so VASP's warnings of too few bands and of their order are expected. The energy is minimised until a step gains under 3 meV, or for at most 16 steps (twice, if those still gain over 30), in PBEsol from the ground state's orbitals, and then in each other functional from the last one's. That aims at the state which grows out of the ground state, though where the hole pulls an empty level down, electrons can drift into it. Charges are Bader's, from critic2, and count the hole's own. They're only a rough guide to a shift, since a hole makes its atom's basin swell, and the border between two atoms of one element moves easily. So a species' gain of Bader electrons overstates what the hole draws from the slab, most of all where its atom is bonded to the surface. A bond here is a distance within about 0.4 Å of the sum of two covalent radii.", "scale": "The calculation gives only differences, so each functional is made to match one measured line of each element, which no shift depends on: Ru 3d5/2 at 280 eV from the Fermi level in ruthenium (as given by the X-Ray Data Booklet), with HSE06 made to match r²SCAN on RuCp2 gas instead; O 1s at 539.9 eV in H2O gas (as given by Ozaki et al., 2016); Si 2p3/2 at 107.1 eV in SiH4 gas (our estimate from the 107.3 eV that Ozaki et al., 2016 give for Si 2p, which we take for the doublet's centre); C 1s at 290.84 eV in CH4 gas (as given by Wang and Chong, 2025). ", "known_errors": "Our lab check was on OH, water and small molecules on oxides, half of them on TiO₂. r²SCAN missed 14 measured shifts between two lines of one element in one sample by 0.30 eV on average, or 11% of their mean size (HSE06 by 0.31 eV and PBEsol by 0.29 eV), and by 1.1 at most, and had the right sign in 14 of the 14 of 0.2 eV or more. It missed 4 distances between lines of unlike elements by 0.34 eV on average, or 0.16% (HSE06 by 0.26 eV and PBEsol by 0.53 eV), and by 0.5 at most. That met our own marks. It had no case like this one, with such a species on this sort of substrate, so these values' errors may be larger. A transition metal's own line in a compound is less sure: r²SCAN missed 6 measured shifts of Ti, Cr, Fe and Co between gases by 0.45 eV on average, or 18% (HSE06 by 0.30 eV). The scale of Ru is set in a metallic crystal, and carries over to other materials less well. On such scales r²SCAN's binding energies of gases were off from measurements by -0.1 to +0.1 eV for Sn, -1.2 to -0.3 eV for Ti, -1.1 to -0.3 eV for Cr, +0.3 to +0.4 eV for Fe and +0.2 to +0.9 eV for Co (at most 0.3%), and no other element was tested. A distance between such a line and another element's has that error too, and shifts between like compounds should be surer. On the molecules by which we chose the PAW files, r²SCAN's shifts differed on average from those of all-electron PySCF, whose whole core relaxes, by 0.34 eV for Ru (5%; 3 molecules; 0.07 eV in the final-state part alone), 0.03 eV for O (2%; 8 molecules; 0.05 eV in the final-state part alone), 0.18 eV for Si (7%; 6 molecules; 0.11 eV in the final-state part alone) and 0.05 eV for C (1%; 10 molecules; 0.03 eV in the final-state part alone). In tests on a few insulators and semiconductors, a line moved by 0.03 eV on average and 0.16 at most with the holes twice as far apart, at the same coverage (21 holes, in PBEsol); by 0.03 eV on average and 0.10 at most with a thicker slab (9 holes, in PBEsol); by 0.01 eV on average and 0.08 at most with a finer k-mesh (15 holes, in PBEsol); by 0.03 eV on average and 0.13 at most with a cutoff of 600 eV and exact projectors (9 holes, in r²SCAN). Between our thin slabs of one compound, the distance of the substrate's own lines from each other varies by up to about 0.4 eV (0.7 in SrTiO₃). No shift of a surface species from a free molecule was checked against measurements, and such a one also has the error of the face's vacuum level. The lines are for this coverage, and include the field of the species in the other cells. In three PBEsol tests outside metals, a quarter of the coverage moved a line by 0.14 to 0.37 eV, or 14 to 27% of the species' change to the vacuum level. A line also depends on its structure: bonds 0.02 Å shorter moved one molecule's Hf 4f by 0.22 eV.", "substrate": {"about": "Its own lines are of a hole on one atom near the clean slab's middle, which is only 5 Å under its outermost atoms, moved by their initial-state shifts to the mean of that element's atoms there.", "binding_energy_eV": {"Si 2p3/2": {"r²SCAN": 108.09, "HSE06": 108.1, "PBEsol": 107.83}, "O 1s": {"r²SCAN": 537.34, "HSE06": 537.28, "PBEsol": 537.31}}, "standard_deviation_of_those_atoms'_levels_in_r²SCAN_eV": {"Si": 0.22, "O": 0.18}, "electronic_permittivity_in_the_slab's_middle_in_r²SCAN": 2.3, "change_of_the_vacuum_level_from_the_clean_face's_in_r²SCAN_eV": 0.05}, "lines": [{"line": "Ru 3d5/2", "atom": "Ru1", "which_is": "Ru in O4Ru, bonded to 4 O", "atoms_like_it_with_itself": 1, "bond_lengths_ang": {"O": [1.67, 1.68, 1.87, 1.91]}, "height_over_the_clean_face's_outermost_heavy_atom_ang": 1.1, "rerun": "So r²SCAN and HSE06 were run again from r²SCAN's own ground state, which stops sooner, with less of that transfer, and those are the values here. Where a transfer is real, the first value may be the better one. PBEsol's correction for the images takes the new dipole too. At first r²SCAN gave 291.08 eV.", "doubt": "Its energy was slow to settle, probably as electrons drifted into a level that the hole pulls down. So every functional's value may include some or all of that transfer, and a measured line may be split, or lie higher. The functionals differ by over 1 eV, which is far more than usual.", "binding_energy_eV": {"r²SCAN": 291.33, "HSE06": 291.91, "PBEsol": 290.58}, "shifts": [{"from": "free RuO4's Ru bonded to 4 O", "eV": {"r²SCAN": -4.33, "HSE06": -4.3, "PBEsol": -4.26}, "initial-state_part_in_r²SCAN_eV": -3.06, "final-state_part_in_r²SCAN_eV": -1.27}], "in_r²SCAN": {"bader_charge_without_and_with_the_hole_e": [1.94, 1.55], "species'_gain_of_bader_electrons_with_the_hole": 0.42, "correction_for_the_hole's_images_already_included_eV": 2.46}}, {"line": "O 1s", "atom": "O2", "which_is": "O in O4Ru, bonded to Ru, and to Si of the surface", "atoms_like_it_with_itself": 1, "bond_lengths_ang": {"Ru": [1.91], "surface Si": [1.62]}, "height_over_the_clean_face's_outermost_heavy_atom_ang": 0.2, "binding_energy_eV": {"r²SCAN": 536.98, "HSE06": 537.01, "PBEsol": 537.07}, "shifts": [{"from": "the substrate's own line", "eV": {"r²SCAN": -0.36, "HSE06": -0.27, "PBEsol": -0.24}, "initial-state_part_in_r²SCAN_eV": 0.34, "final-state_part_in_r²SCAN_eV": -0.7}, {"from": "free RuO4's O bonded to Ru", "eV": {"r²SCAN": -2.34, "HSE06": -2.37, "PBEsol": -2.35}, "initial-state_part_in_r²SCAN_eV": -2.11, "final-state_part_in_r²SCAN_eV": -0.23}], "in_r²SCAN": {"bader_charge_without_and_with_the_hole_e": [-1.25, -0.76], "species'_gain_of_bader_electrons_with_the_hole": 0.23, "correction_for_the_hole's_images_already_included_eV": 2.43}}, {"line": "O 1s", "atom": "O3", "which_is": "O in O4Ru, bonded to Ru, and to C of the surface", "atoms_like_it_with_itself": 1, "bond_lengths_ang": {"Ru": [1.87], "surface C": [1.42]}, "height_over_the_clean_face's_outermost_heavy_atom_ang": 2.7, "doubt": "Its energy was slow to settle, probably as electrons drifted into a level that the hole pulls down. So every functional's value may include some or all of that transfer, and a measured line may be split, or lie higher. ", "binding_energy_eV": {"r²SCAN": 537.56, "HSE06": 537.55, "PBEsol": 537.69}, "shifts": [{"from": "the substrate's own line", "eV": {"r²SCAN": 0.22, "HSE06": 0.28, "PBEsol": 0.39}, "initial-state_part_in_r²SCAN_eV": 1.11, "final-state_part_in_r²SCAN_eV": -0.89}, {"from": "free RuO4's O bonded to Ru", "eV": {"r²SCAN": -1.76, "HSE06": -1.83, "PBEsol": -1.72}, "initial-state_part_in_r²SCAN_eV": -1.34, "final-state_part_in_r²SCAN_eV": -0.42}], "in_r²SCAN": {"bader_charge_without_and_with_the_hole_e": [-0.89, -0.58], "species'_gain_of_bader_electrons_with_the_hole": 0.3, "correction_for_the_hole's_images_already_included_eV": 2.56}}, {"line": "O 1s", "atom": "O4", "which_is": "O in O4Ru, bonded to Ru", "atoms_like_it_with_itself": 2, "bond_lengths_ang": {"Ru": [1.68]}, "height_over_the_clean_face's_outermost_heavy_atom_ang": 0.8, "rerun": "So r²SCAN and HSE06 were run again from r²SCAN's own ground state, which stops sooner, with less of that transfer, and those are the values here. Where a transfer is real, the first value may be the better one. PBEsol's correction for the images takes the new dipole too. At first r²SCAN gave 536.87 eV.", "doubt": "Its energy was slow to settle, probably as electrons drifted into a level that the hole pulls down. So every functional's value may include some or all of that transfer, and a measured line may be split, or lie higher. ", "binding_energy_eV": {"r²SCAN": 537.0, "HSE06": 537.13, "PBEsol": 537.04}, "shifts": [{"from": "the substrate's own line", "eV": {"r²SCAN": -0.33, "HSE06": -0.14, "PBEsol": -0.26}, "initial-state_part_in_r²SCAN_eV": 1.31, "final-state_part_in_r²SCAN_eV": -1.64}, {"from": "free RuO4's O bonded to Ru", "eV": {"r²SCAN": -2.31, "HSE06": -2.25, "PBEsol": -2.37}, "initial-state_part_in_r²SCAN_eV": -1.14, "final-state_part_in_r²SCAN_eV": -1.17}], "in_r²SCAN": {"bader_charge_without_and_with_the_hole_e": [-0.62, -0.42], "species'_gain_of_bader_electrons_with_the_hole": 0.26, "range_of_the_like_atoms'_initial-state_shifts_from_this_one_eV": [0.0, 0.05], "correction_for_the_hole's_images_already_included_eV": 2.49}}, {"line": "Si 2p3/2", "atom": "Si5", "which_is": "surface Si bonded to 3 O, and to O of the species", "atoms_like_it_with_itself": 1, "bond_lengths_ang": {"O": [1.63, 1.63, 1.64], "species O": [1.62]}, "height_over_the_clean_face's_outermost_heavy_atom_ang": -1.2, "binding_energy_eV": {"r²SCAN": 107.88, "HSE06": 107.94, "PBEsol": 107.66}, "shifts": [{"from": "the substrate's own line", "eV": {"r²SCAN": -0.2, "HSE06": -0.17, "PBEsol": -0.17}, "initial-state_part_in_r²SCAN_eV": -0.15, "final-state_part_in_r²SCAN_eV": -0.05}], "in_r²SCAN": {"bader_charge_without_and_with_the_hole_e": [3.21, 3.44], "correction_for_the_hole's_images_already_included_eV": 2.3}}, {"line": "C 1s", "atom": "C6", "which_is": "surface C bonded to 3 H, and to O of the species", "atoms_like_it_with_itself": 1, "bond_lengths_ang": {"H": [1.09, 1.09, 1.09], "species O": [1.42]}, "height_over_the_clean_face's_outermost_heavy_atom_ang": 2.7, "binding_energy_eV": {"r²SCAN": 291.54, "HSE06": 291.58, "PBEsol": 291.46}, "in_r²SCAN": {"bader_charge_without_and_with_the_hole_e": [0.48, -0.58], "correction_for_the_hole's_images_already_included_eV": 2.63}}, {"line": "O 1s", "atom": "O7", "which_is": "surface O bonded to 2 Si", "atoms_like_it_with_itself": 1, "bond_lengths_ang": {"Si": [1.61, 1.61]}, "height_over_the_clean_face's_outermost_heavy_atom_ang": -2.8, "binding_energy_eV": {"r²SCAN": 537.36, "HSE06": 537.3, "PBEsol": 537.33}, "shifts": [{"from": "the substrate's own line", "eV": {"r²SCAN": 0.02, "HSE06": 0.02, "PBEsol": 0.03}, "initial-state_part_in_r²SCAN_eV": -0.11, "final-state_part_in_r²SCAN_eV": 0.13}], "in_r²SCAN": {"bader_charge_without_and_with_the_hole_e": [-1.63, -0.9], "correction_for_the_hole's_images_already_included_eV": 2.19}}, {"line": "Si 2p3/2", "atom": "Si8", "which_is": "surface Si bonded to 4 O", "atoms_like_it_with_itself": 1, "bond_lengths_ang": {"O": [1.6, 1.61, 1.64, 1.64]}, "height_over_the_clean_face's_outermost_heavy_atom_ang": -2.2, "binding_energy_eV": {"r²SCAN": 108.03, "HSE06": 108.06, "PBEsol": 107.79}, "shifts": [{"from": "the substrate's own line", "eV": {"r²SCAN": -0.06, "HSE06": -0.05, "PBEsol": -0.04}, "initial-state_part_in_r²SCAN_eV": -0.16, "final-state_part_in_r²SCAN_eV": 0.1}], "in_r²SCAN": {"bader_charge_without_and_with_the_hole_e": [3.23, 3.49], "correction_for_the_hole's_images_already_included_eV": 2.23}}], "agreement_of_the_functionals": {"shifts_whose_sign_they_agree_on": 8, "shifts_whose_sign_they_disagree_on": 0, "other_shifts_within_0.1_eV_of_zero_in_one_or_more": 2, "their_mean_span": "0.09 eV, or 7% of the shifts' mean size"}, "clean_face's_top_atoms'_binding_energies_in_r²SCAN_eV": ["C bonded to 3 H and Si, 0.7 Å deep: 289.31", "Si bonded to 3 O and C, 1.6 Å deep: 107.43", "O bonded to 2 Si, 1.6 Å deep: 537.11", "Si bonded to 2 O and 2 C, 1.8 Å deep: 106.66", "Si bonded to 4 O, 2.1 Å deep: 108.08"], "structure": {"about": "In Å, with z along the outward normal. The atoms with lines are numbered, and the rest of the species and the slab's nearest atoms follow.", "cell_ang": [[12.048, 0.0, 0.0], [-0.184, 12.041, 0.0], [0.0, 0.0, 25.0]], "atoms": ["Ru1 0.00 0.00 0.00", "O2 -1.01 -1.30 -0.97", "O3 -0.28 -1.00 1.55", "O4 1.63 -0.16 -0.35", "Si5 -1.83 -1.04 -2.34", "C6 -1.05 -2.20 1.58", "O7 -4.27 0.36 -3.95", "Si8 -4.47 -1.10 -3.31", "O -0.89 1.40 0.21", "H -1.01 -2.52 2.63", "H -0.63 -2.97 0.94", "H -2.09 -2.02 1.30", "O -5.99 -1.40 -2.89", "Si -4.61 1.76 -4.68", "O -1.51 0.45 -2.93", "O -3.43 -1.12 -2.04", "O -3.96 -2.31 -4.30", "O -1.50 -2.23 -3.41", "O -5.18 1.32 -6.13", "H -8.84 -1.43 -1.97", "O -5.64 2.58 -3.74", "H 3.47 1.35 -1.45", "O -3.37 2.72 -5.02", "Si -2.43 -2.75 -4.65", "Si -6.99 -2.71 -2.96", "Si -0.38 1.30 -3.72", "O 0.75 1.75 -2.66", "H 3.42 0.37 -2.92", "H -5.11 -4.26 -3.23", "C 3.53 1.39 -2.54", "H -8.10 -2.47 -0.76", "O -6.69 -0.86 -5.89", "C -8.40 -2.42 -1.81"]}, "run_times": ["the ground state of a slab in VASP, in PBEsol and then r²SCAN and then HSE06, with its answer to a field (118 atoms): 849 s on 16 vCPUs (AMD EPYC).", "a core hole of a slab in VASP, in PBEsol and then r²SCAN and then HSE06, 8 runs (118 atoms): 529 to 1,143 s each on 16 vCPUs (AMD EPYC, Intel Xeon).", "a core hole of a slab in VASP, in r²SCAN and then HSE06, 2 runs (118 atoms): 766 to 950 s each on 16 vCPUs (AMD EPYC)."]}